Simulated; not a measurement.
{"material": "amorphous SiO₂/largely crystalline HfO₂ with an oxide layer of 75% Cs and 25% Mg", "family": "dipole layers between amorphous silica and largely crystalline hafnia", "design": {"dopant": "Cs", "codopant": "Mg", "share": 25}, "added_cations_1e14_per_cm2": {"Cs": 5.44, "Mg": 1.81}, "method": "Learned potentials made this structure. NEP89 quenched the two films, and PET-MAD relaxed them, and then, with every mass set to 25 u, melted the middle of the stack at 5000 K, held it at 3200 K for 4.5 ps, cooled it to 1400 K in 9 ps and then to 100 K, and relaxed it. r²SCAN at 500 eV (PAW, Γ point, dipole correction) then relaxed it for up to 12 steps, towards 0.12 eV/Å. Atoms tagged 0 stayed where the potentials put them, and those tagged 2 moved as one body. The undoped stacks' and crystalline oxides' values were calculated beforehand in the DFT code, with the same PAW files. A threshold shift is the vacuum step of a blank, which is the same stack with a layer of HfO₂, less this stack's.", "check_against_measurements": "This method missed its check: for six elements, differences between mean shifts were 0.32 V off, where 0.25 was allowed and predicting no change gives 0.44. That supports a large change's direction, and not its size. The other quantities are unchecked. No measured shift was compared for Cs.", "limits": "There is no silicon channel, gate metal or fixed charge, and the layer was put at the interface by hand. The potentials have no explicit long-range electrostatics. PET-MAD's energies favour large dipoles more than r²SCAN's do, so it probably exaggerates differences between layers. The slab's free faces can set its gap. The melt's height is fixed by an assumed volume for each oxide, which the added thickness mostly repeats.", "note": "This is one small glass. Its step scatters from glass to glass by 0.6 to 1.2 V, depending on the layer, so only the mean of many is a prediction. A state's shares are as the DFT code divides it among the atoms, and another division would give other shares.", "zero_of_the_shifts": "The blank only adds HfO₂ to HfO₂, which should shift nothing, yet its vacuum step lies 0.26 ± 0.05 V from that of the stack with no layer, for an unknown cause. So the zero of these shifts is unsure by about that much, and those from the blank were mostly more negative than the measured ones.", "threshold_shift_of_all_cells_V": {"mean": -1.752, "standard_error": 0.116, "cells": 122, "mean_from_the_stack_with_no_layer": -1.481}, "r2SCAN": {"vacuum_step_hafnia_less_silica_eV": 2.258, "slab_gap_eV": 2.05, "highest_filled_state_shares": {"Si": 0.0, "O": 0.95, "Hf": 0.04, "Cs": 0.0, "Mg": 0.0}, "lowest_empty_state_shares": {"Si": 0.27, "O": 0.71, "Hf": 0.0, "Cs": 0.02, "Mg": 0.0}, "threshold_shift_V": -3.676, "largest_force_left_eV_per_angstrom": 0.093, "dopants": {"Cs": {"effective_coordination_number": 6.52, "oxygen_bond_angstrom": 3.081, "share_of_its_oxygens_on_Si": 0.59, "share_of_its_oxygens_on_Hf": 0.44}, "Mg": {"effective_coordination_number": 4.25, "oxygen_bond_angstrom": 1.977, "share_of_its_oxygens_on_Si": 0.22, "share_of_its_oxygens_on_Hf": 0.78}}, "Si_O_Si_bridges": 46, "oxygens_on_one_Si": 4, "O_O_bonds": 0}, "structure_from_the_learned_potentials": {"cell_angstrom": [10.5, 10.5, 30.0], "elements": "Si O O Si Si Si Si O O Si Si O Si O O O O O O Si O O Si O O O O Si O Si O Si O O O O O O Si O O O Si O Si O Si Si O Si O Si Si O O Si O O O O O O O Si O Si O O O O O O O O O Hf Hf Hf O O O Hf O Hf O Hf O Hf Hf Hf O O O Hf O O Hf Hf O O Hf Hf O O O Hf O O Hf O O Hf O O O O O Hf Hf O O Hf O O Hf O O Hf Hf O O O O O O O O O O O Hf O O O Cs Mg Cs O Mg Cs Cs O Cs Cs O O O", "tags": "0001100000110101011101100110010111110111010011111000110111100100101010101212122222122221221121121121212111221112112121221122122221112112112111221111111111111", "positions_angstrom": [[0.76, 0.581, 5.964], [4.452, 4.374, 8.13], [8.65, 3.185, 6.853], [4.446, 6.453, 12.205], [9.74, 5.583, 10.231], [4.683, 7.5, 6.663], [5.706, 1.906, 6.056], [0.191, 9.733, 6.671], [2.17, 0.05, 5.311], [8.631, 1.666, 6.264], [7.015, 6.865, 10.778], [3.816, 7.173, 10.829], [9.533, 9.768, 7.813], [10.165, 1.535, 15.447], [4.379, 6.017, 6.05], [0.16, 4.962, 11.384], [1.183, 1.844, 6.889], [2.424, 0.126, 11.884], [8.381, 6.008, 11.063], [8.923, 1.227, 12.16], [5.341, 3.475, 5.792], [5.924, 10.245, 9.349], [0.124, 3.56, 12.195], [3.704, 10.429, 7.566], [3.813, 7.754, 8.019], [5.158, 10.41, 11.815], [10.291, 7.01, 9.701], [9.352, 4.511, 7.457], [2.787, 3.875, 6.153], [3.23, 3.622, 11.984], [4.206, 8.718, 5.673], [9.291, 2.577, 14.683], [10.165, 9.686, 9.326], [10.118, 3.668, 13.72], [8.294, 1.787, 13.553], [7.718, 0.511, 11.28], [7.197, 1.58, 5.514], [6.967, 8.464, 11.149], [3.157, 4.432, 9.115], [5.922, 5.974, 11.556], [8.646, 0.603, 7.506], [3.75, 3.946, 10.494], [1.56, 3.396, 7.1], [2.054, 3.38, 8.646], [3.073, 7.335, 9.394], [3.665, 5.015, 12.694], [0.463, 8.471, 10.084], [3.824, 0.822, 11.507], [1.944, 8.465, 9.464], [7.62, 7.162, 7.812], [9.89, 1.242, 5.271], [4.726, 0.668, 8.596], [6.453, 10.012, 10.892], [4.681, 7.339, 13.448], [8.622, 8.436, 7.809], [1.079, 9.948, 12.634], [6.9, 6.736, 9.183], [3.909, 1.217, 9.893], [9.553, 2.571, 11.413], [9.582, 4.357, 9.053], [0.354, 4.46, 6.822], [1.336, 9.692, 14.158], [4.675, 0.869, 5.337], [4.265, 4.461, 6.506], [10.227, 0.351, 12.404], [3.661, 10.243, 5.941], [2.436, 5.862, 9.112], [8.454, 5.859, 7.228], [0.625, 8.656, 11.678], [5.608, 1.663, 7.673], [1.698, 3.162, 12.174], [6.298, 7.531, 6.925], [2.526, 5.013, 20.356], [6.514, 1.534, 24.727], [4.25, 10.103, 18.787], [5.076, 1.533, 23.201], [3.379, 1.309, 17.869], [10.331, 5.029, 23.197], [6.188, 10.282, 22.914], [8.958, 5.027, 24.665], [3.662, 6.789, 22.722], [10.326, 1.533, 23.198], [10.005, 4.967, 21.119], [5.073, 8.534, 23.207], [3.66, 10.286, 22.719], [7.661, 10.282, 24.299], [8.92, 3.273, 22.714], [3.55, 6.678, 20.641], [7.664, 6.781, 24.299], [7.664, 3.278, 24.297], [9.656, 8.942, 16.29], [9.927, 8.635, 21.185], [3.702, 8.538, 24.679], [8.284, 4.318, 17.49], [4.87, 6.711, 19.058], [8.914, 6.783, 22.715], [3.386, 10.018, 20.665], [8.57, 10.209, 20.514], [1.262, 8.534, 24.726], [10.196, 7.152, 18.916], [2.411, 6.783, 24.304], [8.831, 3.252, 20.543], [6.197, 3.281, 22.906], [7.83, 5.422, 19.677], [2.429, 8.312, 20.414], [3.248, 3.113, 20.48], [0.947, 3.281, 22.906], [6.519, 5.029, 24.727], [0.529, 1.553, 18.995], [4.652, 1.482, 21.133], [4.671, 3.044, 19.062], [2.413, 3.281, 24.3], [7.794, 1.568, 21.04], [2.169, 2.873, 18.58], [0.94, 6.783, 22.913], [9.631, 0.077, 18.908], [0.938, 10.284, 22.913], [9.233, 6.794, 20.56], [2.409, 10.284, 24.303], [8.954, 8.533, 24.67], [6.397, 4.875, 17.289], [5.944, 8.65, 19.091], [3.704, 1.534, 24.675], [3.669, 3.28, 22.718], [5.902, 4.822, 19.224], [6.189, 6.784, 22.916], [1.267, 5.03, 24.726], [10.325, 8.534, 23.199], [5.08, 5.03, 23.202], [8.953, 6.043, 16.828], [10.304, 1.814, 20.92], [4.966, 8.568, 21.047], [8.91, 10.284, 22.712], [5.006, 4.979, 21.091], [7.81, 8.2, 19.835], [6.514, 8.532, 24.729], [4.301, 1.402, 16.254], [6.801, 10.428, 19.399], [1.261, 1.536, 24.728], [9.793, 3.197, 18.624], [8.844, 7.877, 17.636], [1.592, 0.502, 17.452], [3.708, 5.032, 24.671], [8.954, 1.528, 24.672], [3.906, 8.989, 15.498], [0.456, 10.331, 15.868], [1.509, 5.489, 17.577], [8.326, 3.41, 15.679], [6.175, 1.693, 19.939], [6.749, 3.302, 10.018], [7.304, 0.609, 16.564], [2.248, 1.132, 20.234], [5.253, 3.68, 15.015], [7.959, 7.065, 14.27], [7.259, 3.146, 19.088], [4.053, 2.242, 12.332], [6.83, 8.303, 17.344]]}, "structure_after_r2SCAN": {"cell_angstrom": [10.5, 10.5, 30.0], "elements": "Si O O Si Si Si Si O O Si Si O Si O O O O O O Si O O Si O O O O Si O Si O Si O O O O O O Si O O O Si O Si O Si Si O Si O Si Si O O Si O O O O O O O Si O Si O O O O O O O O O Hf Hf Hf O O O Hf O Hf O Hf O Hf Hf Hf O O O Hf O O Hf Hf O O Hf Hf O O O Hf O O Hf O O Hf O O O O O Hf Hf O O Hf O O Hf O O Hf Hf O O O O O O O O O O O Hf O O O Cs Mg Cs O Mg Cs Cs O Cs Cs O O O", "tags": "0001100000110101011101100110010111110111010011111000110111100100101010101212122222122221221121121121212111221112112121221122122221112112112111221111111111111", "positions_angstrom": [[0.76, 0.581, 5.964], [4.452, 4.374, 8.13], [8.65, 3.185, 6.853], [4.424, 6.472, 12.2], [9.744, 5.58, 10.236], [4.683, 7.5, 6.663], [5.706, 1.906, 6.056], [0.191, 9.733, 6.671], [2.17, 0.05, 5.311], [8.631, 1.666, 6.264], [7.03, 6.874, 10.791], [3.794, 7.13, 10.789], [9.533, 9.768, 7.813], [10.219, 1.468, 15.29], [4.379, 6.017, 6.05], [0.19, 4.953, 11.352], [1.183, 1.844, 6.889], [2.452, 0.102, 11.834], [8.382, 5.992, 11.062], [8.984, 1.201, 12.094], [5.341, 3.475, 5.792], [5.924, 10.231, 9.313], [0.155, 3.539, 12.154], [3.704, 10.429, 7.566], [3.813, 7.754, 8.019], [5.203, 10.428, 11.776], [10.273, 7.006, 9.677], [9.352, 4.511, 7.457], [2.787, 3.875, 6.153], [3.257, 3.624, 11.99], [4.206, 8.718, 5.673], [9.31, 2.54, 14.621], [10.168, 9.683, 9.312], [10.141, 3.641, 13.661], [8.317, 1.774, 13.451], [7.773, 0.5, 11.188], [7.197, 1.58, 5.514], [6.996, 8.476, 11.115], [3.157, 4.43, 9.119], [5.917, 6.009, 11.562], [8.646, 0.603, 7.506], [3.763, 3.97, 10.492], [1.56, 3.396, 7.1], [2.054, 3.38, 8.646], [3.05, 7.316, 9.374], [3.694, 5.016, 12.694], [0.461, 8.457, 10.067], [3.847, 0.811, 11.503], [1.922, 8.444, 9.402], [7.62, 7.162, 7.812], [9.89, 1.242, 5.271], [4.726, 0.668, 8.596], [6.488, 10.019, 10.856], [4.596, 7.423, 13.397], [8.622, 8.436, 7.809], [1.12, 9.91, 12.608], [6.918, 6.735, 9.187], [3.918, 1.221, 9.88], [9.627, 2.536, 11.332], [9.582, 4.357, 9.053], [0.354, 4.46, 6.822], [1.397, 9.634, 14.112], [4.675, 0.869, 5.337], [4.265, 4.461, 6.506], [10.272, 0.306, 12.33], [3.661, 10.243, 5.941], [2.418, 5.85, 9.053], [8.454, 5.859, 7.228], [0.668, 8.618, 11.644], [5.608, 1.663, 7.673], [1.731, 3.149, 12.12], [6.298, 7.531, 6.925], [2.551, 4.91, 20.208], [6.516, 1.408, 24.592], [4.279, 9.989, 18.647], [5.078, 1.407, 23.066], [3.412, 1.209, 17.768], [10.334, 4.902, 23.062], [6.19, 10.156, 22.779], [8.961, 4.901, 24.53], [3.664, 6.662, 22.587], [10.328, 1.406, 23.063], [9.971, 4.837, 20.969], [5.076, 8.408, 23.072], [3.662, 10.16, 22.584], [7.664, 10.155, 24.164], [8.923, 3.147, 22.579], [3.564, 6.583, 20.511], [7.666, 6.655, 24.164], [7.667, 3.152, 24.162], [9.662, 8.878, 16.158], [9.946, 8.52, 21.04], [3.705, 8.412, 24.544], [8.303, 4.295, 17.449], [4.875, 6.614, 18.906], [8.916, 6.657, 22.58], [3.41, 9.916, 20.538], [8.612, 10.104, 20.391], [1.264, 8.407, 24.591], [10.251, 7.042, 18.785], [2.414, 6.657, 24.169], [8.86, 3.104, 20.44], [6.199, 3.155, 22.771], [7.84, 5.403, 19.403], [2.464, 8.209, 20.253], [3.281, 3.016, 20.366], [0.95, 3.154, 22.771], [6.522, 4.903, 24.592], [0.546, 1.442, 18.861], [4.665, 1.372, 20.98], [4.672, 2.933, 18.888], [2.415, 3.154, 24.165], [7.805, 1.446, 20.92], [2.163, 2.761, 18.449], [0.943, 6.656, 22.778], [9.646, -0.059, 18.742], [0.941, 10.158, 22.778], [9.256, 6.688, 20.424], [2.411, 10.158, 24.168], [8.957, 8.407, 24.535], [6.395, 4.756, 17.124], [5.979, 8.546, 18.983], [3.706, 1.407, 24.54], [3.672, 3.153, 22.583], [5.886, 4.731, 19.076], [6.191, 6.658, 22.781], [1.27, 4.904, 24.591], [10.328, 8.407, 23.064], [5.082, 4.904, 23.068], [8.957, 5.996, 16.709], [10.308, 1.655, 20.774], [4.988, 8.444, 20.903], [8.913, 10.157, 22.577], [5.017, 4.842, 20.934], [7.85, 8.101, 19.69], [6.517, 8.406, 24.594], [4.3, 1.259, 16.129], [6.83, 10.324, 19.271], [1.264, 1.41, 24.593], [9.791, 3.071, 18.478], [8.894, 7.831, 17.553], [1.624, 0.388, 17.332], [3.71, 4.906, 24.536], [8.956, 1.402, 24.537], [3.721, 8.672, 15.778], [0.473, 10.266, 15.799], [1.518, 5.32, 17.432], [8.346, 3.348, 15.606], [6.204, 1.591, 19.819], [6.745, 3.31, 10.186], [7.342, 0.524, 16.495], [2.271, 1.018, 20.089], [5.326, 3.484, 14.963], [7.521, 7.001, 14.485], [7.264, 3.092, 19.014], [4.082, 2.24, 12.298], [6.857, 8.209, 17.211]]}, "run_times": ["melt and quench of 2 cells with the learned potential PET-MAD, 64 runs (157 atoms): 2,923 to 5,324 s each on 4 vCPUs (AMD EPYC, Intel Xeon).", "r²SCAN relaxation, 126 runs (157 atoms): 111 to 1,093 s each on 16 vCPUs (AMD EPYC, Intel Xeon).", "HSE06 single point, 4 runs (157 atoms): 379 to 848 s each on 16 vCPUs (AMD EPYC, Intel Xeon)."]}